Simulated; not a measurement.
{"formula": "BePuO4(OH)", "space_group": "C2/c", "property": "refractive index and optical absorption", "method": {"name": "r²SCAN by independent particles, moved to HSE06's gap, without excitons, local fields, phonons or spin–orbit coupling", "program": "dft", "known_error": "We have no test on magnets, and in our tests on 54 other crystals with direct gaps over 1.2 eV, it missed the refractive index measured below the gap by 3% on average."}, "notes": ["In a magnet one shift for all transitions is crude, and those within an ion's own shell, which colour many such crystals, are missing. With Pu, spin–orbit coupling could lower the edge by anything from almost nothing to about 1.2 eV, and no value from this spectrum is corrected for that. If p, d or f levels of Pu form a band edge, spin–orbit coupling mixes them, which can brighten a weak or forbidden transition, though not one that parity forbids, and can shrink the spread between polarisations. r²SCAN misplaces the f levels of Pu, so the transitions from or to them are unreliable.", "Spin–orbit coupling, which is left out, splits a partly filled f shell, and may change the gap and this spectrum markedly.", "The onsets share the error of HSE06's gap. We have no test on such magnets, and in our tests on four magnetic dioxides of actinides HSE06 missed the measured gap by 0.3 eV on average.", "Coordinates of k are in the reciprocal axes of the conventional cell.", "The remaining notes are on the crystal's structure and ground state.", "A partly filled 5f shell has several states in r²SCAN, and a calculation can end in one that is up to 0.1 eV per atom above the lowest, with another gap and another ranking of the magnetic orders.", "r²SCAN puts the filled 5f levels of plutonium too high and the empty ones too low, so the real gap may be much wider than r²SCAN's, as it was by 1.5 to 2 eV in our tests of three dioxides.", "With spin–orbit coupling a gap in r²SCAN is usually too narrow, so it needn't be nearer the real one than the gap without.", "r²SCAN can choose the wrong magnetic order, or give one to a crystal that really has none."], "caution": "The crystal's structure or ground state is in some doubt; see the notes after the results.", "structure": {"cell": {"a": 7.632, "b": 7.241, "c": 7.555, "beta": 113.14}, "sites": [["Be", "4e", 0, 0.1148, 0.25], ["Pu", "4c", 0.25, 0.25, 0], ["O", "4e", 0, 0.6266, 0.25], ["O", "8f", 0.1061, 0.2532, 0.1555], ["O", "8f", 0.1566, 0.0131, 0.9152], ["H", "4e", 0, 0.4923, 0.25]], "relaxed_in": "r²SCAN", "starting_structure": "a calculated one from the Alexandria database"}, "values": {"refractive_index_at_long_wavelengths": 2.13, "electronic_permittivity": 4.54, "refractive_index_at_589_nm": 2.26, "refractive_index_at_589_nm_by_polarisation": {"at 57° from c": 2.05, "along b": 2.27, "at 33° from a": 2.44}, "birefringence_at_long_wavelengths": 0.337, "birefringence_at_589_nm": 0.39, "abbe_number": 9.6, "onset_of_direct_absorption_at_1_per_μm_eV": 3.02, "onset_above_band_gap_eV": 0.08, "onset_of_direct_absorption_at_10_per_μm_eV": 3.28, "direct_absorption_at_589_nm_per_μm": 0, "efficiency_of_an_ideal_solar_cell_0.5_μm_thick_by_direct_absorption_percent": 4.2}, "ground_state": {"method": "r²SCAN", "program": "dft", "energy_above_hull_meV_per_atom": 159, "magnetic_order": "antiferromagnetic"}, "notes_on_the_results": {"notes": ["Every transition is moved up by 1.21 eV, which makes the least direct gap 3.01 eV, as in HSE06. The band gap in HSE06 is 2.94 eV, and without phonons nothing is absorbed between the two.", "The transition across r²SCAN's least direct gap, at a point near k = (0, 0.2, 0), is weak: its Kane energy 2|p|²/m is 0.07 eV, as a mean over polarisations. No transition at that point up to 3.0 eV higher has a mean Kane energy of 1 eV.", "Some polarisation reaches 1 per μm at 3.01 eV, and at 3.18 eV all of them do, a spread of 0.17 eV. The first polarisation lies at 31° from a and the last at 56° from c, 88° apart.", "Up to 10 eV, the mean ε₂, smoothed by 0.1 eV, has peaks of 4.8 at 3.8 eV, 6.5 at 6.2 eV and 3.8 at 7.9 eV.", "Sunlight (AM1.5G) offers 2.2 mA/cm² above the band gap of 2.94 eV, of which a film 500 nm thick on a mirror, with no reflection at its front, absorbs 1.7 by direct transitions. With only the radiative loss of a perfect absorber with that gap, a film's efficiency would be 4.2%.", "The remaining notes are on the crystal's structure and ground state.", "The ground state's moments on plutonium are the spins alone, without the orbital moments that spin–orbit coupling brings. The real moments on plutonium, and their order, may be quite different, or they may vanish."]}, "run_times": {"this_property": ["HSE06 single point with band energies, 2 runs (16 atoms, 45 k-points, spin-polarised): 4.3 min (bands at 8 k-points) and 14 min (bands at 10 k-points) on 16 vCPUs (Intel Xeon).", "PBEsol+U single point, 2 runs (16 atoms, 12 k-points, spin-polarised): 6 s each on 4 vCPUs (AMD EPYC).", "PBEsol+U search for the lowest filling of the orbitals (16 atoms, 12 k-points, spin-polarised, light settings): 5 s on 4 vCPUs (AMD EPYC).", "r²SCAN single point with independent-particle optics, 2 runs (16 atoms, 243 k-points, spin-polarised): 32 s (1 k-point for the optics, 47 empty bands) and 4.3 min (68 empty bands, k·p interpolation between the k-points) on 16 vCPUs (AMD EPYC).", "Together these used 6.2 vCPU-hours."]}}